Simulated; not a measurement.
{"formula": "BaZnF4", "space_group": "Pnma", "property": "relaxed structure and formation energy", "method": {"name": "r²SCAN", "program": "dft", "known_error": "On oxides and halides in our tests, it missed measured formation enthalpies by 0.07 eV per atom and volumes by 1% on average. Its competing phases and elements may have used any of our builds. Put on one zero, their energies agreed within 0.13 meV per atom in nine of ten, but about one magnetic run in fifty ended in another state."}, "notes": ["The hull is built from a list of measured and predicted phases of these elements, in the same method. Most of those were relaxed by a learned potential and then loosely by DFT, which in a few left the potential's cell as it was.", "A label such as F1 counts that element's sites, in the structure's order.", "The formation energy is relative to bcc Ba, hcp Zn and F₂ molecules.", "The gap of a halide in r²SCAN is typically 25 to 35% too narrow, by our tests."], "caution": "Some of these results are doubtful; see the notes after them.", "structure": {"cell": {"a": 5.762, "b": 4.24, "c": 14.495}, "sites": [["Ba", "4c", 0.2506, 0.25, 0.1029], ["Zn", "4c", 0.2178, 0.25, 0.8394], ["F", "4c", -0.0167, 0.25, 0.5732], ["F", "4c", 0.0071, 0.25, 0.9455], ["F", "4c", 0.2867, 0.25, 0.3306], ["F", "4c", 0.3947, 0.25, 0.7246]], "relaxed_in": "r²SCAN", "before_relaxation": {"source": "a calculated one from the Alexandria database", "space_group": "Pnma", "cell": {"a": 6.011, "b": 4.234, "c": 15.183}, "sites": [["Ba", "4c", 0.1769, 0.25, 0.1148], ["Zn", "4c", 0.2929, 0.25, 0.8383], ["F", "4c", 0.0692, 0.25, 0.5895], ["F", "4c", 0.0882, 0.25, 0.9433], ["F", "4c", 0.229, 0.25, 0.3242], ["F", "4c", 0.4674, 0.25, 0.7239]]}}, "values": {"formation_energy_eV_per_atom": -3.403, "energy_above_hull_meV_per_atom": 8, "cohesive_energy_eV_per_atom": 4.57, "band_gap_eV": 5.34, "gap_is_direct": false, "least_direct_gap_eV": 5.41, "density_g_per_cm3": 5.23, "volume_Å3_per_atom": 14.75, "magnetic_order": "none", "dimensions_of_bonding": 3, "is_polar": false, "nearest_neighbours_Å": {"Zn–F": 1.95, "Ba–F": 2.65}, "neighbours": {"Ba": "11 F (9 at 2.65 to 2.88 and 2 at 3.24 to 3.31 Å) [2 more F at 3.86 Å]", "Zn": "6 F at 1.95 to 2.12 Å [ZnF₆ octahedron, angles 78 to 98°]", "F1": "1 Zn at 1.99 Å and 3 Ba (2 at 2.65 and 1 at 2.88 Å)", "F2": "1 Zn at 1.96 Å and 3 Ba at 2.68 Å", "F3": "2 Zn at 2.12 Å (173° apart) and 3 Ba (1 at 2.84, 1 at 3.24 and 1 at 3.31 Å)", "F4": "2 Zn at 1.95 and 2.08 Å (148° apart) and 2 Ba at 2.88 Å"}, "shortest_distances_of_other_pairs_Å": {"Ba–Zn": 3.53, "Zn–Zn": 3.87}, "lowest_mixture_of_other_formulas": [{"formula": "Ba6Zn7F26", "space_group": "C2/m", "share_of_atoms": 0.929, "formation_energy_eV_per_atom": -3.351, "structure_is_from": "the Materials Project"}, {"formula": "BaF2", "space_group": "Fm-3m", "share_of_atoms": 0.071, "formation_energy_eV_per_atom": -4.183, "structure_is_from": "the Materials Project"}], "energy_above_that_mixture_meV_per_atom": 8}, "measured": ["Measured on BaZnF4 (Cmc21): volume 14.81 Å³/atom (100 K, diffraction).", "Measured on BaZnF4 (Cmc21): volume 14.72 Å³/atom (113 K, diffraction)."], "notes_on_the_results": {"notes": ["DFT reaches this structure both by itself and after a learned potential has taken the relaxation's first steps. No distortion of lower symmetry was looked for, except any that an order of spins or orbitals brings, so the crystal may be unstable against one.", "The crystal's relaxation moved far from the starting structure.", "Through its 11 F, Ba shares faces with 2 Ba and 2 Zn, edges with 6 Ba and 5 Zn, and corners with 2 Ba. Through its 6 F, Zn shares faces with 2 Ba, edges with 5 Ba, and corners with 4 Zn (Zn–F–Zn 148 to 173°).", "Another structure of this formula, a measured one (COD 2104455) in space group Cmc2_1, lies 6 meV per atom below the crystal. That structure has a formation energy of −3.408 eV per atom and 14.8 Å³ per atom, and is listed with 12 atoms in its primitive cell. On its own mesh of k-points, that structure's gap is 5.4 eV in r²SCAN.", "No moments survive from a start with parallel spins.", "The band gap is indirect, from a point near k = (0, 0.48, 0) to Γ. The least direct gap lies at Γ. Here k is in the reciprocal axes of the conventional cell."]}, "run_times": {"relaxation_and_ground_state": ["The learned potential PET-MAD, first guess at the structure, which DFT may not use (24 atoms): 17 s on 4 vCPUs (AMD EPYC).", "r²SCAN single point, 2 runs (24 atoms, 24 k-points, spin-polarised): 19 to 22 s each on 4 vCPUs (AMD EPYC).", "r²SCAN single point (24 atoms, 112 k-points): 10 s on 16 vCPUs (AMD EPYC).", "r²SCAN relaxation (24 atoms, 24 k-points, 6 steps): 12 s on 16 vCPUs (AMD EPYC).", "r²SCAN relaxation (24 atoms, 16 k-points, 9 steps): 26 s on 4 vCPUs (AMD EPYC).", "r²SCAN single point with band energies (24 atoms, 24 k-points, bands at 58 k-points): 13 s on 16 vCPUs (AMD EPYC).", "r²SCAN single point with band energies (24 atoms, 24 k-points, bands at 16 k-points): 20 s on 4 vCPUs (AMD EPYC).", "Together these used 16 vCPU-minutes."]}}